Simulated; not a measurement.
{"formula": "Cs2HF", "space_group": "R-3m", "property": "relaxed structure and formation energy", "method": {"name": "r²SCAN+rVV10", "program": "dft"}, "notes": ["A learned potential took the relaxation's first steps, and DFT finished it. No distortion of lower symmetry was looked for, except any that an order of spins or orbitals brings, so the crystal may be unstable against one.", "The hull is built from a list of measured and predicted phases of these elements, in the same method. Most of those were relaxed by a learned potential and then loosely by DFT, which in a few left the potential's cell as it was.", "The formation energy leaves out zero-point energy, which matters with so much hydrogen.", "The formation energy is relative to bcc Cs, H₂ molecules and F₂ molecules.", "The gap in r²SCAN+rVV10 is typically 20 to 30% too narrow, by our tests."], "values": {"formation_energy_eV_per_atom": -1.602, "energy_above_hull_meV_per_atom": 7, "cohesive_energy_eV_per_atom": 2.8, "band_gap_eV": 3.67, "gap_is_direct": false, "least_direct_gap_eV": 3.84, "density_g_per_cm3": 4.18, "volume_Å3_per_atom": 28.4, "magnetic_order": "none", "dimensions_of_bonding": 3, "is_polar": false, "nearest_neighbours_Å": {"Cs–F": 2.99, "Cs–H": 3.11}, "neighbours": {"Cs": "3 F at 2.99 Å and 3 H at 3.11 Å [CsF₃H₃ octahedron]", "H": "6 Cs at 3.11 Å", "F": "6 Cs at 2.99 Å"}, "lowest_mixture_of_other_formulas": [{"formula": "CsF", "space_group": "Fm-3m", "share_of_atoms": 0.5, "formation_energy_eV_per_atom": -2.919, "structure_is_from": "the Materials Project"}, {"formula": "CsH", "space_group": "Pm-3m", "share_of_atoms": 0.5, "formation_energy_eV_per_atom": -0.3, "structure_is_from": "the Materials Project"}], "energy_above_that_mixture_meV_per_atom": 7}, "structure": {"cell": {"a": 4.302, "c": 21.257}, "sites": [["Cs", "6c", 0, 0, 0.2453], ["H", "3a", 0, 0, 0], ["F", "3b", 0, 0, 0.5]], "relaxed_in": "r²SCAN+rVV10", "before_relaxation": {"source": "a calculated one from the Alexandria database", "space_group": "R-3m", "cell": {"a": 4.415, "c": 21.746}, "sites": [["Cs", "6c", 0, 0, 0.2464], ["H", "3a", 0, 0, 0], ["F", "3b", 0, 0, 0.5]]}}, "notes_on_the_results": {"notes": ["The CsH in the mixture lies 7 meV per atom below a measured form, which is in space group Fm-3m (COD 9008622).", "Another structure of this formula, one from Alexandria in space group I4_1/amd, lies 2 meV per atom above the crystal, which counts as a tie, and has nearly the same volume.", "No moments survive from a start with parallel spins.", "The band gap is indirect, from a point near k = (0.3, 0.3, 1.4) to the zone-boundary point k = (0, 0, 1.5). The least direct gap lies at a point near k = (0, 0.43, 0.67). Here k is in the reciprocal axes of the conventional cell."], "on_the_method": {"known_error": "On compounds with a large volume per atom in our tests, it missed measured formation enthalpies by 0.06 eV per atom and volumes by 1.7% on average. Its competing phases and elements may have used any of our builds. Put on one zero, their energies agreed within 0.13 meV per atom in nine of ten, but about one magnetic run in fifty ended in another state."}}, "run_times": {"relaxation_and_ground_state": ["The learned potential PET-MAD, first guess at the structure, which DFT may not use (4 atoms): 7 s on 4 vCPUs (Intel Xeon).", "r²SCAN+rVV10 single point, 2 runs (4 atoms): 4 s (108 k-points, spin-polarised) and 8 s (392 k-points) on 4 vCPUs.", "r²SCAN+rVV10 relaxation (4 atoms, 108 k-points, 5 steps): 4 s on 4 vCPUs (AMD EPYC).", "r²SCAN+rVV10 single point with band energies, 2 runs (4 atoms, 108 k-points): 3 s (bands at 53 k-points) and 4 s (bands at 69 k-points) on 4 vCPUs (AMD EPYC).", "Together these used 2.0 vCPU-minutes."]}}